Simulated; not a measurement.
{"step": "H2O* + Cl* → HCl* + OH*", "face": "NiAl(100)", "about": "Part of a network of reactions for the thermal atomic layer deposition of NiAl on itself. The slab was cut from the crystal at rev-vdW-DF2's lattice (a = 2.881 Å), and is 8.6 Å thick, with its lowest 57% of atoms held and Al outermost. In rev-vdW-DF2 its surface energy is 26% above that of the lowest face that was tried, (110), at chemical potentials midway between those of the film's equilibria with its two neighbouring solids. In rev-vdW-DF2's tests of this slab with Cl, CO and an adatom, a finer k-mesh than the energies' moved an energy of adsorption by up to 0.02 eV (1.4%), a wider cell (where the site was the same) by 0.007 eV (0.4%), and more held layers by 0.03 eV (1.9%), where the percentages are of those energies' mean size.", "method": "Plane-wave PAW DFT in our DFT code. rev-vdW-DF2 made the structures and vibrations, from starts that learned potentials proposed, and r²SCAN+rVV10, optB88-vdW and RPBE are single points on those structures. optB88-vdW is close kin to rev-vdW-DF2, so their agreement shows little, and RPBE has no dispersion, so it binds large fragments too weakly. A star marks what is adsorbed. Each fragment is alone in its cell on a clean face, where a film that grows is crowded and rough. Energies are electronic, with no zero-point energy unless they say so. The slab is Al48Ni36, with its lowest 48 atoms held, in a cell of 1.00 nm² by 27.5 Å, with a dipole correction. Its k-mesh is 2×2 shifted for structures and 3×3 shifted for energies, which are extrapolated from a Gaussian smearing of 0.2 eV. Each energy had a search for lower electronic states. rev-vdW-DF2's also tested for a magnet, and the other methods have spin only where it found one. Wavenumbers are with the slab held still, so by the reduced mass the stretch of a bond to one of its atoms is too low, by up to about half where that atom is much the lighter. Reactants and products are each at their lowest found, and apart, from runs that aren't among those timed here. Atoms count as bonded within 1.22 times the sum of their covalent radii plus 0.1 Å, and hollows of different stacking aren't told apart.", "search": "The learned potential PET-MAD began 18 scans and 40 guesses with the bonds half made, and refined the lowest, which it also tried at 24 other places. Another learned potential climbed from 32 copies of the lowest tops. DFT tried 3 of the lowest paths, and a lower one may exist. Moves between sites and conformers are taken to be faster than the step. One calculator jumped between all these structures, which is the likely cause of any warning on its trajectory's energy.", "known_errors": ["Against 15 barriers of small molecules on Ru, Rh, Ir and NiAl, derived from measurements (three are those of functionals that match molecular beams, one of them RPBE), the mean absolute error was 0.41 eV (46% of the mean size) in rev-vdW-DF2, 0.50 (55%) in r²SCAN+rVV10, 0.35 (39%) in optB88-vdW and 0.16 (18%) in RPBE. On average rev-vdW-DF2 put the 7 from the gas 0.56 eV (77%) too low, the 5 splittings on the surface 0.29 eV (31%) too low and the 3 recombinations 0.28 eV (22%) too high. In rev-vdW-DF2, 29 differences between them of over 0.2 eV (0.87 on average) were 58% off, and 86% had the right sign. So rev-vdW-DF2 missed our pass mark (0.2 eV and 25%, with differences under 50% off and 85% right in sign). RPBE met it. Trends between faces are barely tested. No measured case had a halogen, a precursor or a large ligand, or was on Mo or a silicide.", "A random 162 steps were searched again on PET-MAD alone, about three times as hard and from another seed. In rev-vdW-DF2 its top was over 0.1 eV lower (about 14% of a typical barrier) in 24, and that much higher in 11. Only 10 of the lower ones were converged saddles that lead to the products, and those were at most 0.5 eV lower.", "As a test of the program alone, VASP made r²SCAN+rVV10 single points on the same structures for 1099 steps of smaller fragments without spin. Its barriers differed from our DFT code's by a mean 0.004 eV (0.6% of their mean size), and by at most 0.03."], "outcome": "On the lowest proposed path DFT found no saddle, and its products relaxed straight back to the reactants. The path may rise further, so the barrier is a lower bound for it. The top is no stationary point: DFT relaxed it with its reacting coordinates held where PET-MAD's path was highest, and with springs on any other bond within the adsorbate that was about to part.", "top_above_the_reactants_eV": {"rev-vdW-DF2": 0.8, "r²SCAN+rVV10": 0.92, "optB88-vdW": 0.75, "RPBE": 0.71, "range": "0.21 eV, 26% of their mean size (0.17 eV without RPBE)"}, "rates": {"about": "By transition-state theory, at kT/h over the highest in free energy of the top and the two sides, with no tunnelling, diffusion or count of equivalent paths. Where two fragments meet, a constant is per site, and is to be multiplied by both coverages. The adsorbate's atoms vibrate harmonically on a rigid slab, with imaginary modes and those under 50 cm⁻¹ raised to that, which understates the entropy of what is loosely bound.", "°C": [200, 300, 400], "forward": {"rev-vdW-DF2_zero_point_change_to_the_top_eV": -0.09, "rev-vdW-DF2_prefactor_over_the_top_at_300_°C_per_s": "4.9e+12", "log10_rate_constant_per_s": {"rev-vdW-DF2": [5.0, 6.4, 7.4], "r²SCAN+rVV10": [3.8, 5.4, 6.5], "optB88-vdW": [5.7, 6.9, 7.8], "RPBE": [6.1, 7.3, 8.1], "range": [2.3, 1.9, 1.6], "range_without_RPBE": [1.9, 1.5, 1.3]}}}, "in_rev-vdW-DF2": {"apart": {"H2O*": "O to 1 Al", "Cl*": "Cl to 2 Al", "OH*": "O to 2 Al"}, "along_the_path": {"before": {"eV_against_the_top_on_the_structures_mesh": -1.12, "parting_O1–H3_Å": 1.02, "forming_H3–Cl4_Å": 1.99, "bonded": "O to 1 Al; Cl to 1 Al"}, "top": {"eV_against_the_top_on_the_structures_mesh": 0.0, "parting_O1–H3_Å": 2.1, "forming_H3–Cl4_Å": 1.3, "bonded": "O to 2 Al"}}, "at_the_top": {"bonds_to_the_slab_Å": {"O1–Al(s)": [1.95, 1.95]}, "own_bonds_Å": {"O1–H2": 0.99, "H3–Cl4": 1.3}, "bader_charge_e": -1.0, "bader_charges_e": {"O1": -1.49, "H2": 0.53, "H3": 0.3, "Cl4": -0.34}, "work_function_eV": {"clean": 4.22, "with_it": 4.29}, "largest_move_of_a_slab_atom_Å": 0.14, "wavenumbers_cm-1": "40i 24 62 120 240 271 319 411 670 867 2737 3398", "structure_Å": "O1 0.00 0.00 1.44; H2 0.75 -0.49 1.85; H3 -1.37 -0.54 2.94; Cl4 -1.97 -1.53 3.52; Al(s) 0.70 1.17 0.03; Al(s) -0.78 -1.08 0.02"}}, "notes": ["HCl* has no energy, as it relaxed to Cl* + H*."], "doubts": ["Some of these results are doubtful; see the notes after them."], "notes_on_the_results": {"doubts": ["No minimum was found for HCl on this face, so the barrier leaves out the products. With HCl as a gas they lie 1.01 eV above the reactants in rev-vdW-DF2, and 0.21 eV above this top, so freeing it takes at least that much more.", "The minimum just before the top, with the reactants side by side, lies 0.34 eV below them apart, so the barrier from there is that much higher."]}, "run_times": ["a search for a fragment's poses with the learned potential PET-MAD (87 atoms): 198 s on 16 vCPUs (Intel Xeon).", "a search for a step's saddles with the learned potential PET-MAD (88 atoms): 2,206 s on 16 vCPUs (Intel Xeon).", "rev-vdW-DF2 search for a saddle and its ends in our DFT code, with the learned potential PET-MAD choosing the steps (88 atoms): 1,198 s on 16 vCPUs (AMD EPYC).", "rev-vdW-DF2 relaxation of a slab in our DFT code (84 atoms): 53 s on 16 vCPUs (Intel Xeon).", "rev-vdW-DF2 single point on a slab in our DFT code, with a search for lower electronic states, 3 runs (84 to 88 atoms): 37 to 283 s each on 16 vCPUs (AMD EPYC, Intel Xeon).", "r²SCAN+rVV10 single point on a slab in our DFT code, with a search for lower electronic states, 2 runs (84 to 88 atoms): 130 to 137 s each on 16 vCPUs (AMD EPYC).", "optB88-vdW single point on a slab in our DFT code, with a search for lower electronic states, 2 runs (84 to 88 atoms): 44 to 73 s each on 16 vCPUs (Intel Xeon).", "RPBE single point on a slab in our DFT code, with a search for lower electronic states, 2 runs (84 to 88 atoms): 36 to 44 s each on 16 vCPUs (Intel Xeon).", "searches for saddles and their ends with a learned potential, and not DFT (88 atoms): 14 s on one shared H100.", "rev-vdW-DF2 force constants of an adsorbate by finite differences in our DFT code (88 atoms): 593 s on 16 vCPUs (Intel Xeon)."]}